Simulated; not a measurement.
{"formula": "Zr3Mo4", "space_group": "I4/mmm", "property": "relaxed structure and formation energy", "method": {"name": "r²SCAN", "program": "dft", "known_error": "On alloys and other crystals with few anions or none in our tests, it missed measured formation enthalpies by 0.05 eV per atom and volumes by 1.5% on average. Its competing phases and elements may have used any of our builds. Put on one zero, their energies agreed within 0.13 meV per atom in nine of ten, but about one magnetic run in fifty ended in another state."}, "notes": ["A learned potential took the relaxation's first steps, and DFT finished it. No distortion of lower symmetry was looked for, except any that an order of spins or orbitals brings, so the crystal may be unstable against one.", "The hull is built from a list of measured and predicted phases of these elements, in the same method. Most of those were relaxed by a learned potential and then loosely by DFT, which in a few left the potential's cell as it was.", "In our tests the cohesive energies of 22 transition metals missed by 0.4 eV per atom on average, and a compound carries its elements' errors in proportion.", "The states at the Fermi level are averaged over about 0.1 eV.", "A label such as Zr1 counts that element's sites, in the structure's order.", "The formation energy is relative to ω-Zr (lower in r²SCAN than its usual form) and bcc Mo.", "Our list of phases has no other structure of this formula, so none was compared."], "structure": {"cell": {"a": 3.222, "c": 24.826}, "sites": [["Zr", "2a", 0, 0, 0], ["Zr", "4e", 0, 0, 0.295], ["Mo", "4e", 0, 0, 0.131], ["Mo", "4e", 0, 0, 0.426]], "relaxed_in": "r²SCAN", "before_relaxation": {"source": "a calculated one from the Alexandria database", "space_group": "I4/mmm", "cell": {"a": 3.235, "c": 24.812}, "sites": [["Zr", "2a", 0, 0, 0], ["Zr", "4e", 0, 0, 0.2942], ["Mo", "4e", 0, 0, 0.1317], ["Mo", "4e", 0, 0, 0.4258]]}}, "values": {"formation_energy_eV_per_atom": -0.016, "energy_above_hull_meV_per_atom": 96, "cohesive_energy_eV_per_atom": 5.67, "band_gap_eV": 0.0, "states_at_fermi_level_per_eV_per_atom": 0.86, "unenhanced_sommerfeld_coefficient_mJ_per_K2_per_mol_of_atoms": 2.02, "density_g_per_cm3": 8.47, "volume_Å3_per_atom": 18.41, "magnetic_order": "none", "dimensions_of_bonding": 3, "is_polar": false, "nearest_neighbours_Å": {"Mo–Mo": 2.68, "Zr–Mo": 2.93}, "neighbours": {"Zr1": "10 Mo (8 at 2.93 and 2 at 3.25 Å) and 4 Zr at 3.22 Å", "Zr2": "5 Mo (4 at 2.93 and 1 at 3.25 Å) and 8 Zr (4 at 3.19 and 4 at 3.22 Å)", "Mo1": "8 Mo (4 at 2.68 and 4 at 3.22 Å) and 5 Zr (4 at 2.93 and 1 at 3.25 Å)", "Mo2": "8 Mo (4 at 2.68 and 4 at 3.22 Å) and 5 Zr (4 at 2.93 and 1 at 3.25 Å)"}, "lowest_mixture_of_other_formulas": [{"formula": "ZrMo2", "space_group": "Fd-3m", "share_of_atoms": 0.857, "formation_energy_eV_per_atom": -0.13, "structure_is_from": "the Materials Project"}, {"formula": "Zr", "share_of_atoms": 0.143}], "energy_above_that_mixture_meV_per_atom": 96}, "notes_on_the_results": {"notes": ["No lower state came from starting with parallel or opposed spins. The first, coarse run had moments, which died in the relaxation."]}, "run_times": {"relaxation_and_ground_state": ["The learned potential PET-MAD, first guess at the structure, which DFT may not use (7 atoms): 15 s on 4 vCPUs (AMD EPYC).", "r²SCAN single point, 10 runs: from 8 s (7 atoms, 392 k-points, light settings) to 48 s (14 atoms, 128 k-points, spin-polarised, light settings) on 4 vCPUs, summing to 3.4 min.", "r²SCAN single point (14 atoms, 196 k-points, spin-polarised, light settings): 14 s on 16 vCPUs (AMD EPYC).", "r²SCAN relaxation, 2 runs (7 atoms, 288 k-points, spin-polarised, 6 steps): 14 to 16 s each on 16 vCPUs (AMD EPYC).", "r²SCAN single point with band energies (7 atoms, 324 k-points, bands at 157 k-points): 26 s on 4 vCPUs (Intel Xeon).", "Together these used 28 vCPU-minutes."]}}